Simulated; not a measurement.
{"formula": "Ti2WO6", "space_group": "C2/m", "property": "electronic permittivity and Born charges", "method": {"name": "HSE06 perturbation theory, with the ions held, on the structure from r²SCAN+U (U = 1.4 eV on Ti and 3 eV on W), in its magnetic order and averaged over that order's domains", "program": "dft", "known_error": "In our tests of HSE06 on 15 magnetic insulators, beside four in which it gave no value or didn't finish, the electronic permittivity was typically 6% from the measured one, and no crystal's mean error was much over 10%, except in two compounds of Eu, whose values were 20 and 51% too high, but no tested crystal had a moment on a 4d or 5d metal."}, "notes": ["The indices and the reflectance, at normal incidence, hold well below the gap and above the vibrations, and the polarisability is by Clausius and Mossotti's relation. A single permittivity is a mean over directions, and the single index and the reflectance follow from the mean electronic permittivity. The principal indices are listed lowest first, and the birefringence is their spread.", "Tensors have x along a and y in the plane of a and b, and a Born tensor is that of the atom at its site's listed position, with a row for each direction of the field. An element's sites are numbered in the structure's order.", "The structure's stability wasn't tested in HSE06.", "The values leave out spin–orbit coupling.", "The remaining notes are on the crystal's structure and ground state.", "The gap in r²SCAN+U may be too narrow, but a U on Mo or W can also open a gap in a crystal that is really a metal.", "The magnetic orders were compared without spin–orbit coupling, which is strong on W, and can change which is lowest.", "r²SCAN+U can choose the wrong magnetic order, or give one to a crystal that really has none.", "With a U, an order of the d orbitals can distort a crystal far more than it really does."], "caution": "Some of these results are doubtful; see the notes after them.", "values": {"electronic_permittivity": 9.03, "refractive_index": 3.0, "principal_refractive_indices": [2.899, 2.977, 3.133], "birefringence": 0.234, "reflectance_below_the_gap": 0.251, "electronic_polarisability_Å3_per_formula_unit": 16.7, "electronic_permittivity_tensor": [[9.63, 0, -0.38], [0, 8.4, 0], [-0.38, 0, 9.05]], "born_charges_e": [{"site": "Ti", "mean": 6.2, "tensor": [[7.15, 0, -0.01], [0, 7.06, 0], [0.16, 0, 4.4]]}, {"site": "W", "mean": 5.29, "tensor": [[4.37, 0, 0.72], [0, 5.92, 0], [1.07, 0, 5.58]]}, {"site": "O1", "mean": -2.74, "tensor": [[-2.6, 0, 1.1], [0, -3.42, 0], [1.27, 0, -2.21]]}, {"site": "O2", "mean": -3.05, "tensor": [[-3.36, 0.19, -0.73], [0.32, -3.3, -1.29], [-0.98, -1.6, -2.49]]}]}, "structure": {"cell": {"a": 5.029, "b": 8.639, "c": 4.423, "beta": 90.74}, "sites": [["Ti", "4g", 0, 0.3354, 0], ["W", "2c", 0, 0, 0.5], ["O", "4i", 0.3442, 0, 0.2352], ["O", "8j", 0.166, 0.1675, 0.7626]], "relaxed_in": "r²SCAN+U (U = 1.4 eV on Ti and 3 eV on W)", "starting_structure": "a calculated one from the Alexandria database"}, "ground_state": {"method": "r²SCAN+U", "program": "dft", "energy_above_hull_meV_per_atom": 56, "magnetic_order": "ferromagnetic"}, "notes_on_the_results": {"notes": ["Where the gap without exact exchange is narrow or closed, as it is here, HSE06's electronic permittivity can be far off.", "The remaining notes are on the crystal's structure and ground state.", "The crystal's structure is within 0.1 Å of space group P-31m.", "The crystal's relaxation began in space group P-31m with 9 atoms in the primitive cell, and didn't keep that symmetry.", "The gap depends on the magnetic order: on the k-points of the final runs in r²SCAN+U, an order with opposed spins at +1.7 meV per W has a gap about 0.5 eV wider than the given order's."]}, "run_times": {"this_property": ["HSE06 single point (9 atoms, 120 k-points, spin-polarised): 8.7 min on 16 vCPUs (AMD EPYC).", "HSE06 DFPT permittivity and Born charges with their ground state (9 atoms, 120 k-points, 10×10×10 k-mesh for the field's response in a reduced basis, 14×14×14 k-mesh for the sum of the electric susceptibility, 3×3×3 k-mesh for the exact exchange in that response, spin-polarised): 78 min on 32 vCPUs (Intel Xeon).", "Together these used 44 vCPU-hours."]}}